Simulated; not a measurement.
{"formula": "BSb", "space_group": "F-43m", "property": "the band gap in LAK, TASK, mTASK or HLE17, semilocal stand-ins for a hybrid", "method": {"name": "a meta-GGA made for gaps, starting from the crystal as relaxed in r²SCAN", "program": "VASP 6.6.1", "settings": {"functional": "TASK"}, "run_in": "TASK", "in_general": "Each meta-GGA is self-consistent on the ground state's structure and magnetic order, without spin–orbit coupling. Against measured gaps, our mean signed errors for s–p semiconductors and for insulators over 4.5 eV were: TASK +0.1 and −0.5 eV, mTASK +0.4 and +0.5, LAK −0.2 and −2.4, HLE17 −0.3 and −1.7, and r²SCAN −0.6 and −2.5. All were low for oxides with empty d shells, and TASK averaged −0.7 in oxides and fluorides. VASP gives the levels, and our own scripts find the band edges. Any check in GPAW calls Libxc through a wrapper of our own for LAK and HLE17, and makes some of its PAW files afresh."}, "structure": {"cell": {"a": 5.248}, "sites": [["B", "4a", 0, 0, 0], ["Sb", "4c", 0.25, 0.25, 0.25]], "relaxed_in": "r²SCAN", "starting_structure": "a calculated one from the Materials Project"}, "values": {"band_gap_in_TASK_in_eV": 1.08, "excess_of_the_least_direct_gap_over_the_band_gap_in_TASK_in_eV": 2.01}, "notes_on_the_results": {"notes": ["Band gap in TASK, by VASP, on the structure that r²SCAN gave: 1.08 eV, indirect, from Γ to a point near k = (0.91, 0, 0). The least direct gap is 3.09 eV, at Γ. Here k is in the reciprocal axes of the conventional cell.", "Band gap in r²SCAN itself, by our DFT code in the ground state: 0.86 eV, indirect, from Γ to X."]}, "run_times": {"this_calculation": ["VASP, TASK ground state and band-edge search (2 atoms, 8×8×8 k-mesh): 72 s on 16 vCPUs (Intel Xeon)."]}}